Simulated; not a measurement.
{"formula": "Na2BrCl", "space_group": "R-3m", "property": "refractive index and optical absorption", "method": {"name": "r²SCAN by independent particles, moved to HSE06's gap, without excitons, local fields, phonons or spin–orbit coupling", "program": "dft", "known_error": "In our tests on 54 crystals with direct gaps over 1.2 eV, it missed the refractive index measured below the gap by 3% on average, while Abbe numbers were about a quarter too high, and absorption near the edge was often only half the measured."}, "notes": ["The onsets rest on HSE06's gap, which is too narrow in such halides, and leave out excitons, which lower a real edge and so take back part of that error. In our tests on five, that gap lay from 1.5 eV under the measured edge of absorption to 0.3 above it.", "The remaining notes are on the crystal's structure and ground state.", "The gap of a halide in r²SCAN is typically 25 to 35% too narrow, by our tests."], "caution": "Some of these results are doubtful; see the notes after them.", "values": {"refractive_index_at_long_wavelengths": 1.64, "electronic_permittivity": 2.68, "refractive_index_at_589_nm": 1.66, "birefringence_at_long_wavelengths": 0.0, "birefringence_at_589_nm": 0.0, "abbe_number": 41, "onset_of_direct_absorption_at_1_per_μm_eV": 5.57, "onset_above_band_gap_eV": 0.05, "onset_of_direct_absorption_at_10_per_μm_eV": 6.7, "direct_absorption_at_589_nm_per_μm": 0, "efficiency_of_an_ideal_solar_cell_0.5_μm_thick_by_direct_absorption_percent": 0.0}, "structure": {"cell": {"a": 4.087, "c": 20.021}, "sites": [["Na", "6c", 0, 0, 0.2457], ["Br", "3a", 0, 0, 0], ["Cl", "3b", 0, 0, 0.5]], "relaxed_in": "r²SCAN", "starting_structure": "a calculated one from the Materials Project"}, "ground_state": {"method": "r²SCAN", "program": "dft", "energy_above_hull_meV_per_atom": 6, "magnetic_order": "none"}, "notes_on_the_results": {"notes": ["Every transition is moved up by 0.47 eV, which makes the least direct gap 5.53 eV, as in HSE06. That is also its band gap.", "The transition across r²SCAN's least direct gap, at Γ, is allowed: its Kane energy 2|p|²/m is 3.75 eV, as a mean over polarisations (5.6 across c and 0.00 along c). That is summed over the 2 transitions within about 0.03 eV of the lowest.", "Some polarisation reaches 1 per μm at 5.55 eV, and at 5.89 eV all of them do, a spread of 0.34 eV. By axis, it is first reached at 5.55 eV across c and 5.89 eV along c.", "Up to 13 eV, the mean ε₂, smoothed by 0.1 eV, has peaks of 4.7 at 9.2 eV and 4.4 at 11.6 eV.", "Spin–orbit coupling, which is left out, narrows the least direct gap by 0.18 eV, and may move the onsets by as much."]}, "run_times": {"this_property": ["HSE06 single point with band energies (4 atoms, 64 k-points, bands at 2 k-points): 8 s on 16 vCPUs (AMD EPYC).", "r²SCAN single point with independent-particle optics (4 atoms, 196 k-points, 35 bands, k·p interpolation between the k-points): 13 s on 4 vCPUs (AMD EPYC).", "r²SCAN single point with independent-particle optics (4 atoms, 196 k-points, 1 k-point for the optics, 11 empty bands): 6 s on 4 vCPUs (Intel Xeon).", "Together these used 3.4 vCPU-minutes."]}}